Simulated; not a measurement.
{"formula": "MgV2O2F6", "space_group": "C2", "property": "a calculation that gave no result", "of": {"calculation": "magnetocrystalline anisotropy", "settings": {"functional": "r2SCAN", "self-consistent": false}}, "method": {"name": "magnetocrystalline anisotropy, for the crystal as relaxed in r²SCAN+U (U = 1 eV on V)", "program": "dft"}, "notes": ["The remaining notes are on the crystal's structure and ground state.", "In our tests on five chlorides and bromides, the gap in r²SCAN with a U was up to 1.5 eV too narrow. We have tested no fluoride, whose gap may be several eV too narrow.", "r²SCAN+U can choose the wrong magnetic order, or give one to a crystal that really has none.", "A U can give moments to a compound with one d electron that really has none, as it does the metal SrVO₃, and VO₂, whose ions really pair."], "caution": "The crystal's structure or ground state is in some doubt; see the notes after the results.", "structure": {"cell": {"a": 13.388, "b": 4.59, "c": 4.718, "beta": 106.05}, "sites": [["Mg", "2a", 0, 0, 0], ["V", "4c", 0.196, 0.4892, 0.2331], ["O", "4c", 0.2049, 0.2578, 0.5045], ["F", "4c", 0.0852, 0.7399, 0.273], ["F", "4c", 0.0919, 0.2909, 0.9334], ["F", "4c", 0.2015, 0.7887, 0.9177]], "relaxed_in": "r²SCAN+U (U = 1 eV on V)", "starting_structure": "a calculated one from the Materials Project"}, "ground_state": {"method": "r²SCAN+U", "program": "dft", "energy_above_hull_meV_per_atom": 90, "magnetic_order": "ferromagnetic", "kind_of_order_is_decided_in_this_method": false}, "notes_on_the_results": {"notes": ["The anisotropy is not settled, since second variation couldn't be solved, and self-consistent runs alone aren't made for an order of so low a symmetry. The finest k-mesh has 64 points, with a smearing of 0.05 eV.", "The remaining notes are on the crystal's structure and ground state.", "Another structure of this formula, one from the Materials Project in space group P1, lies 28 meV per atom below the crystal.", "The magnetic order is undecided, since the lowest states are too close to rank with confidence."]}, "run_times": {"this_calculation": ["r²SCAN single point with force-theorem magnetic anisotropy, stopped by an error (11 atoms, 64 k-points, spin-polarised): 17 s on 16 vCPUs (AMD EPYC).", "r²SCAN single point (11 atoms, 64 k-points, spin-polarised): 40 s on 4 vCPUs (Intel Xeon).", "pymatgen, Ewald sums of magnetic dipoles: 1 s on 4 vCPUs (AMD EPYC).", "Together these used 7.3 vCPU-minutes."]}}